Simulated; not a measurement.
{"formula": "ScInS3", "space_group": "Cmc2_1", "property": "second-order optical susceptibility", "method": {"name": "r²SCAN perturbation theory to third order, for the electrons at low frequency with the ions held, on the structure from r²SCAN+rVV10", "program": "The DFT code, with our own scripts for the figures over directions", "known_error": "In our tests on 17 crystals with gaps over 1.5 eV in r²SCAN, a main entry was typically 15% from the one measured with infrared light and at worst 3 times it, in NaNO₂, and small entries were far rougher."}, "notes": ["The response has local fields but no excitons, and keeps r²SCAN's own gap, which is about 2.0 eV on its k-mesh, though a mesh can miss the band edges.", "d is half of χ⁽²⁾, in Voigt's notation with x, y and z along a, b and c. Symmetry, and Kleinman's at low frequency, gives the entries that aren't listed, and all change sign in the inverted crystal.", "A powder's d is Kurtz and Perry's root mean square over orientations, which ignores phase matching. The largest d is a size, without its sign.", "The remaining notes are on the crystal's structure and ground state.", "The gap in r²SCAN+rVV10 is typically 20 to 30% too narrow, by our tests."], "structure": {"cell": {"a": 3.87, "b": 19.009, "c": 6.332}, "sites": [["Sc", "4a", 0, 0.1698, 0], ["In", "4a", 0, 0.3897, 0.0615], ["S", "4a", 0, 0.0602, 0.7466], ["S", "4a", 0, 0.2738, 0.2669], ["S", "4a", 0, 0.3924, 0.682]], "relaxed_in": "r²SCAN+rVV10", "starting_structure": "a calculated one from the Alexandria database"}, "values": {"powder_d_pm_per_V": 12.2, "largest_d_with_pump_and_harmonic_polarised_alike_pm_per_V": 17.4, "light_polarised_for_that_d": "at θ = 60° from z and φ = 0° from x", "d_pm_per_V": {"d31": 17.3, "d33": -17.0, "d32": 4.1}, "refractive_indices_for_light_polarised": {"along a": 2.563, "along b": 2.244, "along c": 2.637}, "miller_ratio_pm_per_V": 0.087}, "ground_state": {"method": "r²SCAN+rVV10", "program": "dft", "energy_above_hull_meV_per_atom": 52, "magnetic_order": "none"}, "notes_on_the_results": {"notes": ["Miller's ratio is the powder's d over the cube of the mean linear susceptibility. The run bounds its own numerical error at 0.03 pm/V in an entry of d."]}, "run_times": {"this_property": ["r²SCAN DFPT Raman tensors and χ⁽²⁾ with their ground state (10 atoms, 36 k-points, 243-point k-mesh for the density and further k-points of its own for the field's response): 8 s on one H100 GPU."]}}